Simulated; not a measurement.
{"series": "MoH2(EtCp)2* → MoH2(cyclo[C(CHCH3)CHCHCHCH])(EtCp)* + H* (EtCp is ethylcyclopentadienyl, C7H9) on Mo(110)", "what_changes": "the layer that covers the face", "about": "These values are gathered from the members' own records, and the series may have further members that aren't given here. A pair of members is compared in the methods that have both. The methods disagree on it if two put it in opposite orders, each by more than any stated margin, and it's otherwise too close to tell if one is within that margin. Signs are counted likewise. A percentage is null where the mean size is within the margin. Agreement between methods doesn't show that they're right.", "quantities": [{"quantity": "the top above the free molecule, in eV", "methods_and_checks": ["Plane-wave PAW DFT. rev-vdW-DF2 made the structures and vibrations, from starts that learned potentials proposed, and r²SCAN+rVV10, optB88-vdW and RPBE are single points on those structures. optB88-vdW is close kin to rev-vdW-DF2, so their agreement shows little. RPBE has no dispersion, so it binds large fragments too weakly, to the slab and to each other. A star marks what is adsorbed. Energies are electronic, with no zero-point energy unless they say so. PET-MAD ran with D3 dispersion. A covered cell keeps its whole layer, and no barrier to getting through that is counted. Against 15 barriers of small molecules on Ru, Rh, Ir and NiAl, derived from measurements (three are those of functionals that match molecular beams, one of them RPBE), the mean absolute error was 0.41 eV (46% of the mean size) in rev-vdW-DF2, 0.50 (55%) in r²SCAN+rVV10, 0.35 (39%) in optB88-vdW and 0.16 (18%) in RPBE. On average rev-vdW-DF2 put the 7 from the gas 0.56 eV (77%) too low, the 5 splittings on the surface 0.29 eV (31%) too low and the 3 recombinations 0.28 eV (22%) too high. In rev-vdW-DF2, 29 differences between them of over 0.2 eV (0.87 on average) were 58% off, and 86% had the right sign. So rev-vdW-DF2 missed our pass mark (0.2 eV and 25%, with differences under 50% off and 85% right in sign). RPBE met it. Trends between faces are barely tested. No measured case had a halogen, a precursor or a large ligand, or was on Mo or a silicide. That check is of clean faces. Among spectators only two values were checked, water's binding among O on Ru and CO's barrier to burning among O on Rh (with 0.44 of a layer, against the measured 0.5), and the mean absolute error was 0.18 eV (20% of the mean size) in rev-vdW-DF2, 0.33 (37%) in r²SCAN+rVV10, 0.18 (21%) in optB88-vdW and 0.27 (30%) in RPBE. These are too few for a pass."], "members": [{"member": "none", "rev-vdW-DF2": -4.47, "r²SCAN+rVV10": -4.93, "optB88-vdW": -4.24, "RPBE": -1.7}, {"member": "(EtCp)*, 3 in the cell, or 1.7 a nm² (EtCp is ethylcyclopentadienyl, C7H9)", "note": "Its own record lists doubts.", "rev-vdW-DF2": -3.15, "r²SCAN+rVV10": -3.63, "optB88-vdW": -3.06, "RPBE": 0.7}, {"member": "CO*, 16 in the cell, or 9.1 a nm²", "note": "Its own record lists doubts.", "rev-vdW-DF2": -2.65, "r²SCAN+rVV10": -3.17, "optB88-vdW": -2.43, "RPBE": 2.06}, {"member": "H*, 16 in the cell, or 9.1 a nm²", "note": "Its own record lists doubts.", "rev-vdW-DF2": -3.75, "r²SCAN+rVV10": -4.21, "optB88-vdW": -3.52, "RPBE": -0.77}, {"member": "NH*, 16 in the cell, or 9.1 a nm²", "note": "Its own record lists doubts. ", "rev-vdW-DF2": -1.91, "r²SCAN+rVV10": -2.29, "optB88-vdW": -1.69, "RPBE": 1.67}, {"member": "O*, 16 in the cell, or 9.1 a nm²", "note": "Its own record lists doubts.", "rev-vdW-DF2": -3.17, "r²SCAN+rVV10": -3.6, "optB88-vdW": -2.97, "RPBE": 0.11}], "agreement": {"margin": 0.05, "all methods but RPBE": {"on_each_member's_sign": {"agree": 6, "disagree": 0}, "on_each_pair's_order": {"agree": 14, "disagree": 0, "too_close_to_tell": 1}}, "all methods": {"on_each_member's_sign": {"agree": 2, "disagree": 4}, "on_each_pair's_order": {"agree": 13, "disagree": 2}}, "r²SCAN+rVV10 against rev-vdW-DF2": {"on_each_member's_sign": {"agree": 6, "disagree": 0}, "on_each_pair's_order": {"agree": 14, "disagree": 0, "too_close_to_tell": 1}, "mean_difference": -0.455, "mean_absolute_difference_as_percent_of_the_mean_size": 14.3, "mean_absolute_difference_in_changes_between_members_as_percent_of_their_mean_size": 5.3}, "optB88-vdW against rev-vdW-DF2": {"on_each_member's_sign": {"agree": 6, "disagree": 0}, "on_each_pair's_order": {"agree": 14, "disagree": 0, "too_close_to_tell": 1}, "mean_difference": 0.198, "mean_absolute_difference_as_percent_of_the_mean_size": 6.2, "mean_absolute_difference_in_changes_between_members_as_percent_of_their_mean_size": 4.9}, "RPBE against rev-vdW-DF2": {"on_each_member's_sign": {"agree": 2, "disagree": 4}, "on_each_pair's_order": {"agree": 13, "disagree": 1, "too_close_to_tell": 1}, "mean_difference": 3.53, "mean_absolute_difference_as_percent_of_the_mean_size": 110.8, "mean_absolute_difference_in_changes_between_members_as_percent_of_their_mean_size": 78.2}}}]}